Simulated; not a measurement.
{"formula": "Cr", "space_group": "Im-3m", "property": "dilute substitutional solute", "of": {"solute": "Mn"}, "method": {"name": "r²SCAN supercell, relaxed in a fixed cell and corrected for its strain", "program": "dft", "known_error": "In pure non-magnetic metals, plain r²SCAN missed 22 measured heats of solution by 0.13 eV on average and up to 0.5, 32 changes of volume by 0.6 Å³ and up to 3.8, with transition metals' the worst, and 18 bindings with a vacancy by 0.07 eV and up to 0.2, and all three heats at saturation were 0.3 to 0.7 eV too high; no magnet was checked in this functional."}, "notes": ["One atom of Mn took the place of one of Cr in an antiferromagnetic supercell of 64 atoms that repeats every 10.3 Å, and the atoms were relaxed in the fixed cell.", "No site between the atoms was calculated. Each relaxation kept its starting symmetry, so a lower form with less would have been missed. Zero-point motion and the entropy of vibrations are left out.", "The remaining notes are on the crystal's structure and ground state.", "r²SCAN can give a metal moments that are too large, or that the real one lacks, and can choose the wrong order.", "r²SCAN's large moments on Cr made several metals' volumes over 5% too large in our tests."], "caution": "The crystal's structure or ground state is in some doubt; see the notes after the results.", "structure": {"cell": {"a": 2.961}, "sites": [["Cr", "2a", 0, 0, 0]], "relaxed_in": "r²SCAN", "starting_structure": "a measured one from the Crystallography Open Database"}, "values": {"replaces": "Cr", "heat_of_solution_from_its_element_eV": 0.23, "heat_of_solution_at_saturation_eV": 0.23, "change_of_volume_Å3_per_solute_atom": 0.2, "solute_moment_μB": 3.3}, "ground_state": {"method": "r²SCAN", "program": "dft", "energy_above_hull_meV_per_atom": 0, "magnetic_order": "antiferromagnetic"}, "notes_on_the_results": {"notes": ["Its heat of solution is 0.23 eV, counted from antiferromagnetic δ-Mn (space group Im-3m, lower in r²SCAN than its usual form). None of the compounds of Mn that were calculated would form first, so the heat at saturation is the same. The higher that is, the less dissolves.", "Relaxing moves the nearest atoms: 14 Cr by under 0.01 Å on average. By the cell's stress and the host's bulk modulus, each atom of Mn would hardly change the crystal's volume, by 0.2 Å³. The Mn has a moment of 3.26 μB. A real solute's may fluctuate or be screened, which this calculation can't show, and its size and heat depend on it.", "The remaining notes are on the crystal's structure and ground state.", "Its volume ends 8% larger than in the measured structure from which it began, which is beyond the usual error.", "Learned potentials relaxed some other structures of this formula and put them higher, and DFT didn't calculate them, so one may still be lower."]}, "run_times": {"this_property": ["Choice of a supercell: 4 s on 16 vCPUs (AMD EPYC).", "r²SCAN single point, 3 runs (2 atoms, 6,912 k-points, spin-polarised): 6 to 7 s each on 4 vCPUs (AMD EPYC), summing to 19 s.", "r²SCAN single point, 3 runs (64 atoms, spin-polarised): from 29 s (3×3×3 k-mesh) to 81 s (6×6×6 k-mesh) on 16 vCPUs (AMD EPYC), summing to 2.4 min.", "r²SCAN relaxation in a fixed cell, 2 runs (64 atoms, 3×3×3 k-mesh, spin-polarised): 26 s (2 steps) and 45 s (4 steps) on 16 vCPUs (AMD EPYC).", "Together these used 59 vCPU-minutes.", "Its runs, timed or not, include those on the perfect crystal, but not any shared ones behind its elements' energies and its competing phases."]}}